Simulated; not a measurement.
{"formula": "Mg8B5N10I", "space_group": "Imma", "property": "point defect", "of": {"defect": "C on N's site", "site": ["N", "16j", 0.1431, 0.1152, 0.0972]}, "method": {"name": "r²SCAN supercell at one k-point, searched from several starting structures in PBEsol, corrected for its size, and set against HSE06's band edges", "program": "VASP 6.6.1, with our DFT code for the band edges and the permittivity, our DFT code for the search for higher spins, and pydefect 0.10.1 for the correction", "known_error": "Twenty-four acceptors' levels were 0.26 eV from measured ones on average, and mostly too deep; formation energies were 0.5 eV off for Schottky and Frenkel pairs, nearly all in halides, and a like calculation of neutral oxygen vacancies was 0.8 eV off."}, "notes": ["I₂ and N₂ are taken as no richer than at 1000 K and 1 bar, and all else is at 0 K.", "The remaining notes are on the crystal's structure and ground state.", "The gap in r²SCAN is typically 20 to 30% too narrow, by our tests."], "caution": "Some of these results are doubtful; see the notes after them.", "structure": {"cell": {"a": 9.347, "b": 13.526, "c": 11.18}, "sites": [["Mg", "8f", 0.2487, 0, 0], ["Mg", "8g", 0.25, 0.0657, 0.25], ["Mg", "8g", 0.25, 0.6452, 0.25], ["Mg", "8i", 0.2039, 0.25, 0.0252], ["B", "4e", 0, 0.25, 0.8463], ["B", "8h", 0, 0.0443, 0.6481], ["B", "8h", 0, 0.1138, 0.0994], ["N", "8i", 0.1425, 0.25, 0.8492], ["N", "16j", 0.1424, 0.0432, 0.65], ["N", "16j", 0.1431, 0.1152, 0.0972], ["I", "4e", 0, 0.25, 0.4031]], "relaxed_in": "r²SCAN", "starting_structure": "a measured one from the Crystallography Open Database"}, "values": {"host_band_gap_eV": 3.93, "stable_charges": null, "transition_levels": [{"charges": "+1/0", "above_valence_band_eV": null, "below_conduction_band_eV": null}, {"charges": "0/-1", "above_valence_band_eV": 2.09, "below_conduction_band_eV": 1.84}], "formation_energy_with_fermi_level_at_valence_band_top_eV": {"+1": null, "0": 2.08, "-1": 4.17}, "formation_energy_with_fermi_level_in_mid_gap_eV": 2.08, "growth_for_these_energies": {"favours_the_defect": "most", "chemical_potentials_from_elements_at_0_K_eV": {"C": 0.0, "N": -2.22}, "in_equilibrium_with": ["the phases into which the crystal would decompose, in its place", "elemental C", "solid BN from the Materials Project", "solid Mg₃N₂ from the Materials Project", "solid MgB₂C₂ from the Materials Project"]}, "unpaired_electrons": {"+1": 2, "0": 1, "-1": 0}, "capture_of_a_carrier": {"charge_before": -1, "captures": "hole", "zero_phonon_line_eV": 2.09, "relaxation_energy_eV": 0.69, "mean_phonon_energy_meV": 89, "huang_rhys_factor": 7.8, "classical_barrier_to_nonradiative_capture_eV": 0.71, "emission_peak_if_radiative_eV": 1.4, "emission_width_at_300_K_eV": 0.6}}, "ground_state": {"method": "r²SCAN", "program": "our DFT code", "energy_above_hull_meV_per_atom": 13, "magnetic_order": "none"}, "notes_on_the_results": {"notes": ["Charges from +1 to −1 were calculated, in a supercell of 96 atoms whose images lie 9.9 Å apart. There, at one mean-value k-point, away from Γ, VASP relaxed ten defect structures with PBEsol, and then, with r²SCAN, the best at each charge that the defect held. A relaxation stops, often at its first step in the second functional, once it is predicted to gain under 4 meV more in the first or 8 meV in the second, and that gain is counted. One that runs out of steps may have up to 50 meV left. The size correction (after Kumagai and Oba) uses a static permittivity of 5.2 to 7.2 by axis. Of three sites it is on the one that is lowest at a charge of −1, by 0.22 and 0.47 eV in PBEsol. Its other charges were started only there, and on another site its levels may differ.", "Aligned by the mean electrostatic potential, HSE06's valence-band top lies 0.57 eV below r²SCAN's, and its conduction-band bottom 0.19 eV above r²SCAN's, whose gap is 3.17 eV with the supercell's settings. These values leave out spin–orbit coupling, which hardly changes the ground state's gap. Unless it is said below, a deep level stays put while those edges move, so its depth changes by that edge's shift.", "At a charge of −1, it has 1 B at 1.40 Å and 3 Mg at 2.07 to 2.13 Å, where N had 1 B at 1.34 Å and 3 Mg at 2.07 to 2.14 Å. At a charge of 0, with one unpaired electron and 61% of the atoms' spin on one C, it has 1 B at 1.44 Å and 3 Mg at 2.15 to 2.25 Å, where N had 1 B at 1.34 Å and 3 Mg at 2.07 to 2.14 Å. At a charge of +1, with two unpaired electrons and 52% of the atoms' spin on one C, it has 1 B at 1.46 Å and 2 Mg at 2.26 Å, where N had 1 B at 1.34 Å and 2 Mg at 2.08 Å.", "These energies put the crystal 13 meV per atom above its competing phases of other formulas, which is within the functional's error, so it is taken as level with them, which narrows the chemical potentials' range or fixes them.", "Where a closed shell's last filled and first empty orbitals lay close in energy and were at least partly localised, our DFT code relaxed it in r²SCAN both without spin and as a triplet. For the charge of +1, where they lay 0.21 eV apart, the triplet was then relaxed in VASP too, and there it lies 0.46 eV lower than the closed shell, and so takes its place. No state with opposed spins and no net moment was sought.", "At a charge of −1 the defect can capture a hole from the valence-band top, which frees 2.09 eV. The atoms then move, by 2.0 amu^½ Å in mass-weighted distance, and give 0.69 eV to phonons, so the emission peaks at 1.40 eV. Of that relaxation, 0.23 eV is the correction for the cell's size, mostly for the ions' polarisation beyond it. The motion and its forces are only those within the cell. By the forces that set off that motion, the phonons' mean energy is 89 meV, and so the Huang–Rhys factor is 7.8. That makes the band 0.59 eV wide at half its height in the cold, and 0.60 eV at 300 K. The two states' parabolas cross 0.71 eV up, which is the classical barrier to capture without light. Any error in HSE06's gap passes into these energies. Stiff modes rule the phonons' mean energy, so the Huang–Rhys factor is a lower bound. The hole is taken from its band's edge, though by this method it first traps itself in this crystal, by 0.33 eV, which would lower the zero-phonon line by as much. In our tests in GaN, this method's emission peaks were 0.15 to 0.9 eV too low.", "This method gives each carrier all of its band edge's move from r²SCAN to HSE06, or none of it, though a carrier may really take a part. Carriers that several atoms near the defect share are given none, which may leave the calculated state too low at a charge of +1 and 0. So the energy at a charge of +1 turns on that, and isn't settled. That leaves the list of stable charges and the level (+1/0) unsettled.", "These numbers aren't settled, and are only for information. The charges that came out stable are +1, 0 and −1. With the Fermi level at the valence-band top, the formation energy came out at 1.47 eV at a charge of +1. Counted from the valence-band top, the runs put the level (+1/0) at 0.61 eV.", "Each charge's spin was chosen at a k-point that splits degenerate levels, and in PBEsol unless another came close there or a triplet was run as above, so a higher one may be the true one. Only the nearest neighbours are listed, so longer bonds may be left out. HSE06 often makes so wide a gap too narrow, by a few tenths of an eV or, in the widest, by over 2 eV, so levels may lie further from one edge or both than is given, and one just inside the true gap may be missed. The edges' error also passes into the formation energies of charged states, and of those with a shallow or localised carrier."]}, "run_times": {"this_property": ["Our DFT code, HSE06 single point (48 atoms, 2×2×2 k-mesh): 2.1 min on 16 vCPUs (Intel Xeon).", "Our DFT code, r²SCAN single point with band energies (48 atoms, 3×3×3 k-mesh, bands at 4 k-points): 8 s on 16 vCPUs (AMD EPYC).", "Our DFT code, r²SCAN DFPT Γ-point phonons, permittivity and Born charges with their ground state (48 atoms, 16 k-points, further k-points of its own for the field's response): 1.8 min on 16 vCPUs (AMD EPYC).", "pydefect, finite-size charge corrections, 12 runs: 2 to 4 s each on 4 vCPUs, summing to 37 s.", "Our DFT code, r²SCAN relaxation of a supercell's atoms, to compare its spins, 2 runs (96 atoms, 1 k-point): 70 s (2 steps) and 12 min (spin-polarised, 4 steps) on 4 vCPUs (Intel Xeon).", "Its runs, timed or not, include those on the perfect crystal, and any on an element, but not those behind its hull of competing phases."]}}